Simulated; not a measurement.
{"formula": "YIn2Sn", "space_group": "I-4m2", "property": "orbital make-up of the electronic states", "method": {"name": "r²SCAN, with Löwdin's projections of the states", "program": "our DFT code", "known_error": "In our tests on 61 crystals, our DFT code and VASP agreed within 0.05 eV on a centre and 1 point on a share nine times in ten, but another choice of orbitals often changes a share by 10 to 60% of itself, and typically moves a centre by 0.1 eV, or by 0.3 for an early metal's d and 0.7 for a metal's p."}, "notes": ["Our DFT code projects the states on free atoms' orbitals, made orthogonal by Löwdin's method, and our own script averages over energy, so counts and shares are approximate.", "A shell's centre is the mean energy of the middle 80% of its filled states, over all its element's atoms, and its marks are the means around their 10% and 90% points. Its count includes its share of the bonds, so a formally empty shell has one too.", "Energies are from the Fermi level, and states are counted down to −17 eV. A shell may have gaps between its marks, so its centre is a mean and needn't be a level. Weight in a distant band can pull a mark far out, and the centre too.", "Densities of states are of both spins, and are converged to about 5%, except beside narrow peaks and in dips. Those at the Fermi level are averaged over about 0.1 eV, so beside a steep edge they take in its tail.", "The rest of the states lies in shells that aren't named, such as most elements' outer s, or in no orbital, as between the atoms. Most metals' empty p shells aren't projected on, so their neighbours' counts and shares take in part of that weight.", "The d shell of Y is wide enough to take in part of the neighbours' states, so its weight in the filled states and at the Fermi level can be too high.", "These states are calculated without spin–orbit coupling, which would split In 5p and Sn 5p.", "The remaining notes are on the crystal's structure and ground state.", "r²SCAN puts grey tin, the reference for Sn, about 0.1 eV per atom too far below white tin, the metal (against the real difference in Mehl et al., arXiv:2010.07168). So a metal's formation energy can be about 0.1 eV too high for each Sn atom, as our fit to measured intermetallics also finds, with a wide scatter. That changes its energy above the hull only where elemental Sn is a competing phase."], "caution": "The crystal's structure or ground state is in some doubt; see the notes after the results.", "values": {"filled_shells": {"Y 4d": {"electrons_per_atom": 2.4, "centre_eV": -2.04, "lower_mark_eV": -6.2, "upper_mark_eV": -0.3}, "In 5s": {"electrons_per_atom": 1.2, "centre_eV": -5.18, "lower_mark_eV": -8.5, "upper_mark_eV": -1.6}, "In 5p": {"electrons_per_atom": 1.9, "centre_eV": -3.14, "lower_mark_eV": -8.0, "upper_mark_eV": -0.7}, "Sn 5s": {"electrons_per_atom": 1.4, "centre_eV": -7.13, "lower_mark_eV": -9.3, "upper_mark_eV": -3.0}, "Sn 5p": {"electrons_per_atom": 2.6, "centre_eV": -2.79, "lower_mark_eV": -6.6, "upper_mark_eV": -0.6}}, "states_at_the_fermi_level_per_eV_per_atom": 0.43, "mean_states_per_eV_per_atom_in_ranges_from_the_fermi_level": {"−1.5 to 0 eV": 0.56, "−0.3 to 0 eV": 0.51, "0 to 0.3 eV": 0.34, "0 to 1.5 eV": 0.44}, "shares_at_the_fermi_level_percent": {"Y 4d": 44, "In 5p": 25, "Sn 5p": 19, "In 5s": 7, "Sn 5s": 3, "the rest": 3}, "states_at_the_fermi_level_per_eV_per_atom_of_its_element": {"Y 4d": 0.75, "In 5s": 0.056, "In 5p": 0.21, "Sn 5s": 0.046, "Sn 5p": 0.33}}, "structure": {"cell": {"a": 4.465, "c": 10.04}, "sites": [["Y", "2a", 0, 0, 0], ["In", "2b", 0, 0, 0.5], ["In", "2c", 0, 0.5, 0.25], ["Sn", "2d", 0, 0.5, 0.75]], "relaxed_in": "r²SCAN", "starting_structure": "a calculated one from the Alexandria database"}, "ground_state": {"method": "r²SCAN", "program": "our DFT code", "energy_above_hull_meV_per_atom": 38, "magnetic_order": "none"}, "notes_on_the_results": {"notes": ["Within 1.5 eV of the Fermi level the density of states, per eV and atom and averaged over about 0.1 eV, is highest (0.78) at +1.25 eV. Within 1.5 eV of the Fermi level it is lowest (0.28) at +0.40 eV.", "The remaining notes are on the crystal's structure and ground state.", "Another structure of this formula, one from Alexandria in space group P4/mmm, lies 25 meV per atom below the crystal."]}, "run_times": {"this_property": ["Our DFT code, r²SCAN single point with density of states (4 atoms, 9×9×9 k-mesh, 16×16×16 k-mesh for the density of states): 57 s on 4 vCPUs (Intel Xeon)."]}}